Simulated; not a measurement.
{"formula": "SrBe3O4", "space_group": "P-62c", "property": "electronic permittivity and Born charges", "method": {"name": "HSE06 perturbation theory, with the ions held, on the structure from r²SCAN", "program": "dft", "known_error": "In our tests of HSE06 on 19 crystals without moments, the electronic permittivity was typically 2% from the measured one, and at worst 35% too low."}, "notes": ["The indices and the reflectance, at normal incidence, hold well below the gap and above the vibrations, and the polarisability is by Clausius and Mossotti's relation. A single permittivity is a mean over directions, and the single index and the reflectance follow from the mean electronic permittivity. The principal indices are listed lowest first, and the birefringence is their spread.", "Tensors have x along a and y in the plane of a and b, and a Born tensor is that of the atom at its site's listed position, with a row for each direction of the field. An element's sites are numbered in the structure's order.", "The structure's stability wasn't tested in HSE06.", "The remaining notes are on the crystal's structure and ground state.", "The gap in r²SCAN is typically 20 to 30% too narrow, by our tests."], "values": {"electronic_permittivity": 2.9, "refractive_index": 1.7, "principal_refractive_indices": [1.697, 1.697, 1.711], "birefringence": 0.014, "reflectance_below_the_gap": 0.067, "electronic_polarisability_Å3_per_formula_unit": 7.51, "electronic_permittivity_tensor": [[2.88, 0, 0], [0, 2.88, 0], [0, 0, 2.93]], "born_charges_e": [{"site": "Sr", "mean": 2.45, "tensor": [[2.29, -0.01, 0], [0.01, 2.29, 0], [0, 0, 2.79]]}, {"site": "Be1", "mean": 1.59, "tensor": [[2.02, 0, 0], [0, 2.02, 0], [0, 0, 0.73]]}, {"site": "Be2", "mean": 1.77, "tensor": [[1.71, -0.01, 0], [0.01, 1.71, 0], [0, 0, 1.89]]}, {"site": "O1", "mean": -1.98, "tensor": [[-1.71, -0.01, 0], [0.01, -1.71, 0], [0, 0, -2.54]]}, {"site": "O2", "mean": -1.87, "tensor": [[-1.98, 0, 0], [0, -2.03, -0.13], [0, -0.14, -1.59]]}]}, "structure": {"cell": {"a": 4.587, "c": 8.917}, "sites": [["Sr", "2c", "1/3", "2/3", 0.25], ["Be", "2a", 0, 0, 0], ["Be", "4f", "1/3", "2/3", 0.5711], ["O", "2d", "2/3", "1/3", 0.25], ["O", "6g", 0.3344, 0, 0]], "relaxed_in": "r²SCAN", "starting_structure": "a measured one from the Crystallography Open Database"}, "ground_state": {"method": "r²SCAN", "program": "dft", "energy_above_hull_meV_per_atom": 0, "magnetic_order": "none"}, "run_times": {"this_property": ["HSE06 single point (16 atoms, 32 k-points): 10 s on 16 vCPUs (AMD EPYC).", "HSE06 DFPT permittivity and Born charges with their ground state (16 atoms, 32 k-points, further k-points of its own for the field's response): 37 s on 16 vCPUs (AMD EPYC).", "Together these used 13 vCPU-minutes."]}}